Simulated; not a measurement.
{"formula": "K3RhCl6", "space_group": "P2_1/c", "property": "relaxed structure and formation energy", "method": {"name": "r²SCAN+rVV10", "program": "dft"}, "notes": ["A learned potential took the relaxation's first steps, and DFT finished it. No distortion of lower symmetry was looked for, except any that an order of spins or orbitals brings, so the crystal may be unstable against one.", "The hull is built from a list of measured and predicted phases of these elements, in the same method. Most of those were relaxed by a learned potential and then loosely by DFT, which in a few left the potential's cell as it was.", "In our tests the cohesive energies of 22 transition metals missed by 0.4 eV per atom on average, and a compound carries its elements' errors in proportion.", "A label such as K1 counts that element's sites, in the structure's order.", "The formation energy is relative to bcc K, fcc Rh and Cl₂ molecules.", "Our list of phases has no other structure of this formula, so none was compared.", "In our tests on compounds of Rh, Ir, Pd, Pt or Au with oxygen or a halogen, the gap in r²SCAN+rVV10 was typically 30 to 50% narrower than HSE06's, which may itself be too wide."], "values": {"formation_energy_eV_per_atom": -1.784, "energy_above_hull_meV_per_atom": 0, "cohesive_energy_eV_per_atom": 3.43, "band_gap_eV": 2.05, "gap_is_direct": true, "least_direct_gap_eV": 2.05, "density_g_per_cm3": 2.81, "volume_Å3_per_atom": 25.62, "magnetic_order": "none", "dimensions_of_bonding": 3, "is_polar": false, "nearest_neighbours_Å": {"Rh–Cl": 2.34, "K–Cl": 2.98}, "neighbours": {"K1": "9 Cl at 3.18 to 3.54 Å [2 more Cl at 4.04 to 4.15 Å]", "K2": "8 Cl at 2.98 to 3.64 Å", "K3": "8 Cl at 3.09 to 3.35 Å", "Rh1 and Rh2": "6 Cl at 2.34 to 2.38 Å [RhCl₆ octahedron, angles 87 to 93°]", "Cl1": "1 Rh at 2.38 Å and 5 K at 3.11 to 3.64 Å", "Cl2, Cl3, Cl4 and Cl5": "1 Rh at 2.34 to 2.36 Å and 4 K at 2.98 to 3.54 Å", "Cl6": "1 Rh at 2.35 Å and 4 K (1 at 3.09, 2 at 3.10 and 1 at 3.11 Å)"}, "shortest_distances_of_other_pairs_Å": {"K–Rh": 3.79}, "lowest_mixture_of_other_formulas": [{"formula": "K3Rh2Cl9", "space_group": "P6_3/m", "share_of_atoms": 0.7, "formation_energy_eV_per_atom": -1.54, "structure_is_by_analogy": true}, {"formula": "KCl", "space_group": "Fm-3m", "share_of_atoms": 0.3, "formation_energy_eV_per_atom": -2.288, "structure_is_from": "the Materials Project"}], "energy_above_that_mixture_meV_per_atom": -20}, "structure": {"cell": {"a": 12.427, "b": 7.39, "c": 11.743, "beta": 108.12}, "sites": [["K", "4e", 0.0984, 0.0431, 0.3588], ["K", "4e", 0.3168, 0.5696, 0.2648], ["K", "4e", 0.3181, 0.0678, 0.1146], ["Rh", "2a", 0, 0, 0], ["Rh", "2d", 0.5, 0, 0.5], ["Cl", "4e", 0.0928, 0.2391, 0.603], ["Cl", "4e", 0.1188, 0.0024, 0.8786], ["Cl", "4e", 0.1239, 0.6899, 0.641], ["Cl", "4e", 0.3511, 0.6943, 0.0055], ["Cl", "4e", 0.3586, 0.2065, 0.3965], ["Cl", "4e", 0.4999, 0.131, 0.6827]], "relaxed_in": "r²SCAN+rVV10", "before_relaxation": {"source": "a calculated one from the Materials Project", "space_group": "P2_1/c", "cell": {"a": 12.55, "b": 7.47, "c": 11.879, "beta": 108.21}, "sites": [["K", "4e", 0.0981, 0.0425, 0.358], ["K", "4e", 0.3174, 0.5704, 0.266], ["K", "4e", 0.3184, 0.0675, 0.1139], ["Rh", "2a", 0, 0, 0], ["Rh", "2d", 0.5, 0, 0.5], ["Cl", "4e", 0.0925, 0.2416, 0.6012], ["Cl", "4e", 0.1171, 0.0023, 0.879], ["Cl", "4e", 0.1242, 0.6876, 0.6396], ["Cl", "4e", 0.3527, 0.6936, 0.0056], ["Cl", "4e", 0.3598, 0.2053, 0.3967], ["Cl", "4e", 0.4996, 0.1295, 0.681]]}}, "notes_on_the_results": {"notes": ["The relaxed crystal is itself among the listed phases, one from the Materials Project, and the Materials Project or the COD lists a sample in its space group.", "No moments survive from a start with parallel spins.", "The band gap is direct, at the zone-boundary point k = (0.5, 0.5, −0.5). The valence bands are as high at Γ, to within 0.01 eV. Here k is in the reciprocal axes of the conventional cell."], "on_the_method": {"known_error": "On compounds with a large volume per atom in our tests, it missed measured formation enthalpies by 0.06 eV per atom and volumes by 1.7% on average. Its competing phases and elements may have used any of our builds. Put on one zero, their energies agreed within 0.13 meV per atom in nine of ten, but about one magnetic run in fifty ended in another state."}}, "run_times": {"relaxation_and_ground_state": ["The learned potential PET-MAD, first guess at the structure, which DFT may not use (40 atoms): 11 s on 4 vCPUs (AMD EPYC).", "r²SCAN+rVV10 single point, 2 runs (40 atoms): 20 s (12 k-points, spin-polarised) and 24 s (36 k-points) on 16 vCPUs (AMD EPYC).", "r²SCAN+rVV10 relaxation (40 atoms, 12 k-points, 4 steps): 18 s on 16 vCPUs (AMD EPYC).", "r²SCAN+rVV10 single point with band energies, 2 runs (40 atoms, 12 k-points): 19 s (bands at 10 k-points) and 54 s (bands at 57 k-points) on 16 vCPUs (AMD EPYC).", "Together these used 37 vCPU-minutes."]}}